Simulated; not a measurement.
{"formula": "Sr5Cr3O12Cl", "space_group": "P6_3", "property": "a calculation that gave no result", "of": {"calculation": "magnetocrystalline anisotropy", "settings": {"functional": "r2SCAN", "self-consistent": false}}, "method": {"name": "magnetocrystalline anisotropy, for the crystal as relaxed in r²SCAN+U (U = 1 eV on Cr)", "program": "dft"}, "notes": ["The remaining notes are on the crystal's structure and ground state.", "r²SCAN+U can choose the wrong magnetic order, or give one to a crystal that really has none."], "caution": "The crystal's structure or ground state is in some doubt; see the notes after the results.", "structure": {"cell": {"a": 10.128, "c": 7.32}, "sites": [["Sr", "2b", "1/3", "2/3", 0.0023], ["Sr", "2b", "1/3", "2/3", 0.5], ["Sr", "6c", 0.0032, 0.2537, 0.2502], ["Cr", "6c", 0.0324, 0.4058, 0.7489], ["Cl", "2a", 0, 0, 0.0066], ["O", "6c", 0.094, 0.3527, 0.9349], ["O", "6c", 0.0985, 0.3588, 0.5626], ["O", "6c", 0.1297, 0.6001, 0.7516], ["O", "6c", 0.1612, 0.6821, 0.2508]], "relaxed_in": "r²SCAN+U (U = 1 eV on Cr)", "starting_structure": "a measured one from the Crystallography Open Database"}, "ground_state": {"method": "r²SCAN+U", "program": "dft", "energy_above_hull_meV_per_atom": 0, "magnetic_order": "ferromagnetic", "kind_of_order_is_decided_in_this_method": false}, "notes_on_the_results": {"notes": ["The anisotropy is not settled, since the spins' response to spin–orbit coupling comes out unstable. An unstable response may be the method's fault, or the calculated collinear order may be no minimum.", "The remaining notes are on the crystal's structure and ground state.", "The magnetic order is undecided, since the lowest states are too close to rank with confidence.", "In our tests on oxides of tetravalent or pentavalent Cr, so narrow a gap in r²SCAN with a U was typically a quarter of HSE06's. So it may be several times too narrow, though the only one that we could set against measurement was too wide."]}, "run_times": {"this_calculation": ["r²SCAN single point with force-theorem magnetic anisotropy, stopped by an error, 3 runs (42 atoms, 36 k-points, spin-polarised): 3.7 to 6.1 min each on 16 vCPUs (AMD EPYC), summing to 15 min."]}}